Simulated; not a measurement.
{"title": "HF breaking the Si–Si back bond of (*GeF)(*Si)₂SiF, on Si₀.₅Ge₀.₅(100)-(2×1), with one F on each dimer atom, at site 6", "sort": "cleavage of a back bond", "process": "chemical etching, by neutral molecules or atoms in a vacuum, with no ions, light or solvent", "equation": "(*GeF)(*Si)₂SiF + HF(g) → (*GeF)(*Si)SiF₂ + *SiH", "notation": "A star marks an atom that is bound to the rest of the solid, a dot a dangling bond, and (g) one molecule or atom in the gas.", "surface": "Si₀.₅Ge₀.₅(100)-(2×1), with one F on each dimer atom. It was made from the H-ended face, with F in place of each H.", "molecules": ["HF, hydrogen fluoride"], "series": [{"series": "A molecule breaks one of a surface atom's bonds (the proton's relay: none; the surface: Si₀.₅Ge₀.₅(100)-(2×1), with one F on each dimer atom; the site: 6; the bond: to *Si (a back bond); the atom's end groups: F; the atom's bonds to the solid: 3)", "what_changes": "the etchant", "here": "HF"}, {"series": "A molecule breaks one of a surface atom's bonds (the etchant: HF; the proton's relay: none; the surface: Si₀.₅Ge₀.₅(100)-(2×1), with one F on each dimer atom; the site: 6; the atom's end groups: F; the atom's bonds to the solid: 3; the kind of bond: one to the solid)", "what_changes": "the bond", "here": "to *Si (a back bond)"}, {"series": "A molecule breaks one of a surface atom's bonds (the etchant: HF; the proton's relay: none; the atom's end groups: F; the atom's bonds to the solid: 3; the kind of bond: one to the solid)", "what_changes": "the surface and its site, and where an atom has unlike bonds the one that breaks", "here": "Si₀.₅Ge₀.₅(100)-(2×1), with one F on each dimer atom; site 6; (*GeF)(*Si)₂SiF; bond to *Si (a back bond)"}, {"series": "A molecule breaks one of a surface atom's bonds (the etchant: HF; the proton's relay: none; the surface: Si₀.₅Ge₀.₅(100)-(2×1), with one F on each dimer atom; the site: 6; the atom's end groups at first: F; the kind of bond: one to the solid; the earlier steps' gas: F₂)", "what_changes": "the number of earlier steps on that atom, and where an atom has unlike bonds the one that breaks", "here": "0, (*GeF)(*Si)₂SiF, bond to *Si (a back bond)"}, {"series": "A molecule breaks one of a surface atom's bonds (the etchant: HX; the proton's relay: none; the surface: Si₀.₅Ge₀.₅(100)-(2×1), with one X on each dimer atom; the site: atom 55, (*GeX)(*Si)₂SiX; the bond: to *Si (a back bond); the atom's end groups: X; the atom's bonds to the solid: 3)", "what_changes": "the halogen X", "here": "F"}], "method": {"slab": "The slab was cut from the bulk crystal, with 7 atomic layers and an H-capped back. The lowest 2 layers and their H are held. For this record DFT relaxed all but the 32 held atoms of the slab's 80 (Ge₂₈Si₂₈H₁₆F₈), in a periodic cell of 11.07 by 11.07 Å at 90° (1.22 nm²) that is 25 Å high. The cell's sides and the held atoms' places were set beforehand, with our DFT code, another plane-wave PAW code.", "dft": "Plane-wave PAW DFT in VASP 6.6.1, with a cutoff of 500 eV, a 2×2 mesh of k-points shifted from Γ by 0.5 and 0.5 of a step, Gaussian smearing of 0.01 eV and a dipole correction. Each gas is one molecule in a box, at the same cutoff. The PAW datasets are VASP's F_GW_new, Ge_GW, Ge_d, H_GW and Si, whose projectors are applied in real space on slabs. Of an element's two, the one with the d shell as valence is for its atoms in the bonds that the search named, those that leave, those bound to N, O or F before the step, and a gas's. Structures were converged on r²SCAN+rVV10's own forces, to 0.03 eV/Å unless a doubt says otherwise, by our optimiser, in which a learned potential only chooses the next point. Each energy is then a single point from a fresh start, with its total moment held at a whole number. Where a closed shell on a slab had orbitals that polarise easily, or a narrow gap, a start with opposed moments was tried too, and a triplet if that won, if the gap was narrow or, in r²SCAN+rVV10, if one atom had filled and empty levels close together. A molecule with a small gap was tried at other total moments. Other methods began from r²SCAN+rVV10's moments, and on a slab kept an open shell's total. The lowest state is given, and that search can miss a lower one. The values in HSE06-D3(BJ), rev-vdW-DF2 and RPBE are such single points on r²SCAN+rVV10's structures, and not those methods' own minima or saddles. RPBE has no dispersion term, so can put a state that dispersion binds, as it does a large adsorbed molecule, far too high. Short launches in RPBE start each run, seed its spins, and print the charges of r²SCAN+rVV10's orbitals, which they then hold still. Their energies and forces, of which VASP can warn, aren't used. HSE06's exact exchange is on VASP's coarser grid (PRECFOCK = Fast), which by an estimate puts about 1% of such cases off by 0.02 to 0.05 eV, or over 10% of a small value.", "search": "Paths were searched with the potential PET-MAD (PET-MAD-S 1.6, learned from r²SCAN without spin), with D3(BJ) added. From 2 choices of reacting atoms it relaxed 99 poses with the bonds half made, tried to climb from 5 of them to saddles, and drove the bonds from 10 other starts, and found 12 paths, repeats included. 6 of the lowest paths were then tried in DFT. The record gives one that runs downhill from the gas if there is one, and otherwise the lowest, preferring those without side reactions. Each saddle has a negative curvature in DFT, and was followed down on both sides. A lower path, or another reaction altogether, may exist. Any barrier between the gas and the path's start wasn't searched for in DFT. Beside those counts, a second search from 23 new starts, with another learned potential, offered DFT two further paths. The path that is given came from it. The lowest product was also sought by a second search, from new starts.", "clusters": "A value “on a cluster” is the slab's in HSE06-D3(BJ), plus the named method's less HSE06-D3(BJ)'s on H16F2Ge2Si7, which is cut from each structure around the reacting atoms, with H on its 15 cut bonds. A gas is its own cluster. Those runs are PySCF's, all-electron and scalar-relativistic (X2C), with density fitting and no counterpoise correction. The functionals are in x2c-TZVPPall with added diffuse functions, and the VV10 and rVV10 terms are evaluated on densities that were converged without them. Whatever the cluster leaves out, such as most of a molecule's binding by dispersion, stays the hybrid's. As a test of the cut, the change from r²SCAN+rVV10 to HSE06-D3(BJ) in the barrier differs by 0.01 eV between cluster and slab, or 1% of that value. In six steps of deposition, ωB97M-V's values on a cluster lay a mean 0.07 eV (6%) from its values on the whole slab in our DFT code, mostly binding more, and 0.19 eV (25%) for one adsorption.", "zero_point_terms": "They are harmonic, from the vibrations of 10 atoms at and around the reacting bonds, with all the others held. DFT's are from central differences of 0.03 Å, which soften the turning of an X–H, so that a free H₂'s or HF's reads up to about 200i cm⁻¹. "}, "known_errors": ["Where 17 saddles from the same search were set against experiments, mostly for small molecules on silicon and metals, r²SCAN+rVV10's energy from the gas was off by 0.38 eV on average (70% of their mean size), and too low in 16. Against seven measured activation energies of eliminations from silanes, halodisilanes and germanes in the gas, r²SCAN+rVV10 with zero-point terms was off by 0.18 eV on average (8%), and missed our mark on the changes between like reactions (0.28 eV off, or about 100% of their mean size). On those molecules ωB97M-V (7%) and CCSD(T) (5%) met our marks. The highest step of one atom's removal didn't predict the measured activation energies of eight whole etches of Si and SiO₂, and missed our mark. Three of those, all by halogens or their atoms, had a stage for which no path to a stable product was found, and the other five were off by 0.8 eV on average (about 80%). These checks, and any counts of repeated searches, are from calculations in our DFT code, another code. The quickest 26 of 28 steps that were searched afresh in both codes had the same sort of outcome, though in one a search found only a part of the path. Their r²SCAN+rVV10 barriers and other energies differed by a mean 0.018 eV (under 2%), and by at most 0.05 eV but for two reaction energies (0.13 and 0.28 eV), whose searches probably found different products. The other 2 weren't compared.", "In a random 44 steps with a whole barrier, a harder search from another seed moved that by a mean 0.04 eV (3%), and lowered no highest saddle by over 0.05 eV, but in two it found only a barrier 0.3 or 0.5 eV (5 or 48%) higher. Of eight with a partial or stray path, it lowered one by 1.05 eV (75% of those barriers' mean). Of 11 with no barrier, it gave a saddle in one. ", "Energies are electronic ones, extrapolated to no smearing, with no zero-point, thermal or entropy terms and no spin–orbit coupling. They hold for this slab and coverage, and the slab's size wasn't varied for this case."], "doubts": ["The alloy is one random arrangement, with each layer half Ge and every dimer Si–Ge, whereas Ge gathers at a real face."], "reacting_bonds": {"mechanism_searched": "The reacting Si atom gains F, and the Si atom from which it parts gains H.", "site_and_mechanism": "directly", "bonds_to_form": ["Si55–F81", "Si48–H82"], "bonds_to_break": ["F81–H82", "Si55–Si48"]}, "outcome": "One saddle was found on the path.", "values": [{"quantity": "barrier", "definition": "The energy of the saddle less that of the path's start.", "eV": {"r²SCAN+rVV10": 1.64, "HSE06-D3(BJ)": 1.74, "rev-vdW-DF2": 1.58, "RPBE": 1.61, "ωB97M-V on a cluster": 1.79}, "agreement": "The slab's 3 methods with dispersion span 0.16 eV, or 10% of r²SCAN+rVV10's value.", "zero_point_term_to_add_eV": {"r²SCAN+rVV10": -0.11}}, {"quantity": "saddle's energy from the gas", "definition": "The energy of the saddle less that of the reactants apart. It's negative where the saddle lies below the gas's level.", "eV": {"r²SCAN+rVV10": 1.05, "HSE06-D3(BJ)": 1.26, "rev-vdW-DF2": 1.07, "RPBE": 1.48, "ωB97M-V on a cluster": 1.28}, "agreement": "The slab's 3 methods with dispersion agree on the sign, and span 0.21 eV, or 20% of r²SCAN+rVV10's value. RPBE, without dispersion, has the same sign as r²SCAN+rVV10.", "zero_point_term_to_add_eV": {"r²SCAN+rVV10": -0.03}}, {"quantity": "reverse barrier", "definition": "The energy of the saddle less that of the path's end.", "eV": {"r²SCAN+rVV10": 1.99, "HSE06-D3(BJ)": 1.95, "rev-vdW-DF2": 1.86, "RPBE": 1.87, "ωB97M-V on a cluster": 2.19}, "agreement": "The slab's 3 methods with dispersion span 0.13 eV, or 7% of r²SCAN+rVV10's value.", "zero_point_term_to_add_eV": {"r²SCAN+rVV10": -0.05}}, {"quantity": "adsorption energy", "definition": "The energy of the path's start less that of the reactants apart. It's negative where the gas binds, before it reacts. Only places near the reacting sites were searched.", "eV": {"r²SCAN+rVV10": -0.59, "HSE06-D3(BJ)": -0.48, "rev-vdW-DF2": -0.52, "RPBE": -0.13, "ωB97M-V on a cluster": -0.51}, "agreement": "The slab's 3 methods with dispersion agree on the sign, and span 0.11 eV, or 19% of r²SCAN+rVV10's value. RPBE, without dispersion, has the same sign as r²SCAN+rVV10.", "zero_point_term_to_add_eV": {"r²SCAN+rVV10": 0.07}}, {"quantity": "reaction energy", "definition": "The energy of the path's end less that of the reactants apart. It's negative where the step releases energy. The product is the minimum in which this path ends, and may not be the lowest.", "eV": {"r²SCAN+rVV10": -0.94, "HSE06-D3(BJ)": -0.68, "rev-vdW-DF2": -0.79, "RPBE": -0.39, "ωB97M-V on a cluster": -0.92}, "agreement": "The slab's 3 methods with dispersion agree on the sign, and span 0.26 eV, or 28% of r²SCAN+rVV10's value. RPBE, without dispersion, has the same sign as r²SCAN+rVV10.", "zero_point_term_to_add_eV": {"r²SCAN+rVV10": 0.02}}], "rate_constants": {"about": "log₁₀ of rates in s⁻¹ over one saddle at one site, by harmonic transition-state theory. Each takes its method's energies, and r²SCAN+rVV10's quantum vibrations of the atoms that the zero-point terms cover, with those under 50 cm⁻¹ raised to that. The spread is that of the methods with dispersion. It isn't the whole error, since tunnelling, other paths, anharmonic motion and the other atoms' entropy are left out. None is given where a barrier is too low for the theory, or from a molecule that the method binds by under 3kT. They haven't been checked against measurements, and aren't rates of growth or etching.", "tables": [{"of": "From the gas over the saddle. It's for a free site and an ideal gas at 1 Torr, and holds while adsorbed molecules mostly desorb again. None is given where they would mostly fill the site.", "rates": [{"celsius": 25, "log10_per_second": {"r²SCAN+rVV10": -13.9, "HSE06-D3(BJ)": -17.6, "rev-vdW-DF2": -14.3, "RPBE": -21.2, "ωB97M-V on a cluster": -17.8}, "spread_in_decades": 3.9}, {"celsius": 250, "log10_per_second": {"r²SCAN+rVV10": -6.6, "HSE06-D3(BJ)": -8.7, "rev-vdW-DF2": -6.8, "RPBE": -10.8, "ωB97M-V on a cluster": -8.8}, "spread_in_decades": 2.2}, {"celsius": 600, "log10_per_second": {"r²SCAN+rVV10": -2.7, "HSE06-D3(BJ)": -3.9, "rev-vdW-DF2": -2.8, "RPBE": -5.2, "ωB97M-V on a cluster": -4.0}, "spread_in_decades": 1.3}]}, {"of": "From the path's start over the saddle. The molecule can desorb instead, so this doesn't rank gases by how readily they react.", "rates": [{"celsius": 25, "log10_per_second": {"r²SCAN+rVV10": -13.3, "HSE06-D3(BJ)": -15.1, "rev-vdW-DF2": -12.4, "RPBE": null, "ωB97M-V on a cluster": -15.8}, "spread_in_decades": 3.4}, {"celsius": 250, "log10_per_second": {"r²SCAN+rVV10": -2.1, "HSE06-D3(BJ)": -3.1, "rev-vdW-DF2": -1.6, "RPBE": null, "ωB97M-V on a cluster": -3.5}, "spread_in_decades": 1.9}, {"celsius": 600, "log10_per_second": {"r²SCAN+rVV10": 3.9, "HSE06-D3(BJ)": 3.3, "rev-vdW-DF2": 4.2, "RPBE": null, "ωB97M-V on a cluster": 3.0}, "spread_in_decades": 1.2}]}, {"of": "Backwards from the path's end over the saddle.", "rates": [{"celsius": 25, "log10_per_second": {"r²SCAN+rVV10": -19.8, "HSE06-D3(BJ)": -19.2, "rev-vdW-DF2": -17.6, "RPBE": -17.9, "ωB97M-V on a cluster": -23.3}, "spread_in_decades": 5.7}, {"celsius": 250, "log10_per_second": {"r²SCAN+rVV10": -5.6, "HSE06-D3(BJ)": -5.2, "rev-vdW-DF2": -4.4, "RPBE": -4.5, "ωB97M-V on a cluster": -7.6}, "spread_in_decades": 3.2}, {"celsius": 600, "log10_per_second": {"r²SCAN+rVV10": 2.0, "HSE06-D3(BJ)": 2.2, "rev-vdW-DF2": 2.7, "RPBE": 2.6, "ωB97M-V on a cluster": 0.8}, "spread_in_decades": 1.9}]}]}, "notes": ["A separate search over sites and conformers found no product of this equation alone that lies more than 0.05 eV below this path's."], "states": {"about": "All of these are r²SCAN+rVV10's, unless a key names another method. An atom's number is its place in the cell, and a bonded neighbour is any atom within about 1.3 times the sum of the covalent radii, which at a saddle can be a mere contact. Energies count from the surface before the step, with any arriving gas far away. An imaginary wavenumber is from DFT's curvature along a direction that the optimiser's model gave, so its size is roughly a lower limit. Stiff vibrations are the harmonic ones above 1300 cm⁻¹, of the atoms around the reacting bonds alone. A slab's gap and edges are those of the whole thin slab at its k-points, surface states and underside included, so they aren't the material's own. Those points omit Γ, so they can overstate even the slab's gap, and serve only to compare states. Where a molecule has no bound empty level, its LUMO is a state of its box. The dipole is the whole cell's, and is positive where its positive end is on top. Bader's charges are left out where their basins were doubtful, and on a slab with covalent bonds between like atoms, where their signs can mislead. Hirshfeld's are on another scale, and are usually several times smaller. ", "in_order": [{"state": "the surface before the step", "is": "a minimum", "lengths_Å": {"Si55–Si48": 2.36}, "bonded_neighbours_Å": {"Si48": "Si55 2.36, Si35 2.36, Si40 2.38, Ge56 2.41", "Si55": "F79 1.60, Si47 2.35, Si48 2.36, Ge54 2.47"}, "hirshfeld_charges_e": {"Si48": 0.0, "Si55": 0.21}, "gap_eV": {"r²SCAN+rVV10": 1.41, "HSE06-D3(BJ)": 1.82}, "band_edges_from_the_vacuum_eV": {"r²SCAN+rVV10": {"highest_filled": -7.05, "lowest_empty": -5.64}, "HSE06-D3(BJ)": {"highest_filled": -7.38, "lowest_empty": -5.55}}, "dipole_e_Å": -1.4}, {"state": "the arriving gas", "is": "a molecule of HF", "lengths_Å": {"F81–H82": 0.92}, "stiff_vibrations_per_cm": [4055], "bonded_neighbours_Å": {"F81": "H82 0.92", "H82": "F81 0.92"}, "hirshfeld_charges_e": {"F81": -0.22, "H82": 0.22}, "homo_lumo_gap_eV": {"r²SCAN+rVV10": 9.72, "HSE06-D3(BJ)": 10.73}}, {"state": "the path's start", "is": "a minimum", "energy_eV": -0.59, "lengths_Å": {"Si55–F81": 3.51, "Si48–H82": 3.16, "F81–H82": 0.95, "Si55–Si48": 2.35}, "stiff_vibrations_per_cm": [3515], "bonded_neighbours_Å": {"Si48": "Si55 2.35, Si35 2.36, Si40 2.38, Ge56 2.39", "Si55": "F79 1.60, Si47 2.35, Si48 2.35, Ge54 2.47", "F81": "H82 0.95", "H82": "F81 0.95"}, "hirshfeld_charges_e": {"Si48": 0.0, "Si55": 0.21, "F81": -0.18, "H82": 0.15}, "gap_eV": {"r²SCAN+rVV10": 1.4, "HSE06-D3(BJ)": 1.82}, "dipole_e_Å": -1.29}, {"state": "the saddle", "is": "a saddle", "energy_eV": 1.05, "lengths_Å": {"Si55–F81": 1.86, "Si48–H82": 2.0, "F81–H82": 1.04, "Si55–Si48": 2.81}, "angles_deg": {"H82–F81–Si55": 88, "Si48–Si55–F81": 75, "F81–H82–Si48": 148, "Si55–Si48–H82": 48}, "imaginary_wavenumber_per_cm": 459, "stiff_vibrations_per_cm": [2043], "bonded_neighbours_Å": {"Si48": "Si35 2.36, Si40 2.39, Si55 2.81, Ge56 2.41", "Si55": "F79 1.62, F81 1.86, Si47 2.35, Si48 2.81, Ge54 2.46", "F81": "H82 1.04, Si55 1.86", "H82": "F81 1.04"}, "hirshfeld_charges_e": {"Si48": -0.05, "Si55": 0.27, "F81": -0.04, "H82": 0.11}, "gap_eV": {"r²SCAN+rVV10": 1.4, "HSE06-D3(BJ)": 1.8}, "dipole_e_Å": -1.32}, {"state": "the path's end", "is": "a minimum", "energy_eV": -0.94, "lengths_Å": {"Si55–F81": 1.58, "Si48–H82": 1.49, "F81–H82": 2.33, "Si55–Si48": 3.63}, "stiff_vibrations_per_cm": [2169], "bonded_neighbours_Å": {"Si48": "H82 1.49, Si35 2.35, Si40 2.35, Ge56 2.40", "Si55": "F81 1.58, F79 1.60, Si47 2.40, Ge54 2.44", "F81": "Si55 1.58", "H82": "Si48 1.49"}, "hirshfeld_charges_e": {"Si48": 0.06, "Si55": 0.36, "F81": -0.16, "H82": -0.08}, "gap_eV": {"r²SCAN+rVV10": 1.57, "HSE06-D3(BJ)": 1.98}, "dipole_e_Å": -1.39}]}, "structures": {"about": "Positions in Å of the reacting groups and the atoms that hold them, with the vacuum along +z. The minima and saddles are r²SCAN+rVV10's. The slab is periodic in its plane, so two bonded atoms may be printed a cell apart.", "the path's start": "Si35 2.77 -0.02 12.38; Si40 0.03 2.77 12.56; Si47 -1.30 -1.41 13.94; Si48 1.42 1.29 13.80; Ge54 2.26 -2.18 15.07; Si55 0.50 -0.45 15.10; Ge56 3.27 2.16 15.05; F79 0.19 -0.04 16.61; F81 0.25 2.91 16.07; H82 1.05 2.80 16.56", "the saddle": "Si35 2.74 -0.03 12.42; Si40 0.07 2.76 12.56; Si47 -1.32 -1.43 13.93; Si48 1.37 1.24 13.86; Ge54 2.39 -2.24 15.10; Si55 0.39 -0.86 15.44; Ge56 3.26 2.17 15.04; F79 -0.07 -1.70 16.75; F81 0.23 0.66 16.51; H82 0.66 1.21 15.73", "the path's end": "Si35 2.76 -0.01 12.36; Si40 0.04 2.84 12.48; Si47 -1.29 -1.49 14.07; Si48 1.45 1.41 13.70; Ge54 2.37 -2.35 15.15; Si55 0.29 -1.27 15.85; Ge56 3.23 2.16 15.12; F79 -0.17 -2.37 16.92; F81 0.38 0.08 16.68; H82 0.47 0.54 14.40"}, "run_times": ["search for the step's paths with the learned potential PET-MAD and D3(BJ) (82 atoms): 1,691 s on 16 vCPUs (AMD EPYC).", "starts for a second search with the learned potential PET-MAD and D3(BJ) (82 atoms): 236 s on 8 vCPUs (AMD EPYC).", "searches for saddles and their ends with a learned potential, and not DFT (82 atoms): 147 s on one shared H100.", "single points on a second search's paths with the learned potential PET-MAD and D3(BJ) (82 atoms): 41 s on 4 vCPUs (AMD EPYC).", "search for the lowest product with the learned potential PET-MAD and D3(BJ) (82 atoms): 236 s on 16 vCPUs (AMD EPYC).", "first guesses at the step's saddles with the learned potential PET-MAD and D3(BJ) (82 atoms): 248 s on 16 vCPUs (AMD EPYC).", "relaxations with a learned potential, and not DFT (82 atoms): 20 s on one shared H100.", "checks of the proposed structures with the learned potential PET-MAD and D3(BJ) (82 atoms): 23 s on 8 vCPUs (AMD EPYC).", "single points of a molecule or a capped cluster in HSE06-D3(BJ), ωB97M-V, r²SCAN+rVV10, in a triple-zeta basis, in PySCF, 4 runs (25 to 27 atoms): 233 to 291 s each on 16 vCPUs (AMD EPYC).", "single points of a molecule or a capped cluster in HSE06-D3(BJ), ωB97M-V, r²SCAN+rVV10, in a triple-zeta basis, in PySCF (2 atoms): 10 s on 8 vCPUs (AMD EPYC)."]}